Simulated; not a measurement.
{"fragment": "RhCl", "formula": "RhCl", "covered_by": "CO*, 4 in the cell, or 4.0 a nm²", "face": "Rh(111)", "about": "Part of a network of reactions for the thermal atomic layer deposition of Rh on itself. The slab was cut from the crystal at rev-vdW-DF2's lattice (a = 3.811 Å), and is 6.6 Å thick, with its lowest 50% of atoms held. In rev-vdW-DF2's tests of this slab with Cl, CO and an adatom, a finer k-mesh than the energies' moved an energy of adsorption by up to 0.01 eV (0.6%), a wider cell (where the site was the same) by 0.04 eV (2.1%), and more held layers by 0.06 eV (3.0%), where the percentages are of those energies' mean size. The clean slab has no moment in rev-vdW-DF2, but r²SCAN+rVV10 has a magnetic state that is 3 meV an atom lower, which isn't used.", "method": "Plane-wave PAW DFT in our DFT code. rev-vdW-DF2 made the structures and vibrations, from starts that learned potentials proposed, and r²SCAN+rVV10, optB88-vdW and RPBE are single points on those structures. optB88-vdW is close kin to rev-vdW-DF2, so their agreement shows little. RPBE has no dispersion, so it binds large fragments too weakly, to the slab and to each other. A star marks what is adsorbed. Energies are electronic, with no zero-point energy unless they say so. PET-MAD ran with D3 dispersion. The slab is Rh64, with its lowest 32 atoms held, in a cell of 1.01 nm² by 22.5 Å, with a dipole correction. Its k-mesh is 2×2 shifted for structures and 3×3 shifted for energies, which are extrapolated from a Gaussian smearing of 0.2 eV. Each energy had a search for lower electronic states. rev-vdW-DF2's also tested for a magnet, and the other methods have spin only where it found one. In a bond or a structure the slab's atoms are marked (s) and the layer's (l), and z is from the slab's highest atom under the layer alone. Atoms count as bonded within 1.22 times the sum of their covalent radii plus 0.1 Å, and hollows of different stacking aren't told apart. Wavenumbers are with the slab held still, so by the reduced mass the stretch of a bond to one of its atoms is too low, by up to about half where that atom is much the lighter. The layer is held still too, so the stretch of a heavy atom's bond to one of its light atoms can be several times too low. The layer's copies are spectators, and whatever the equation names is added to them. Every structure has that same count, which stay whole on the slab but are arranged anew, and its energy is taken against the layer alone, as its own search arranged it, which needn't be the lowest way. What is added can squeeze the spectators into the rest of a small cell, which can cost more than on a wide face at this coverage. Only a metal atom that is added, bare or in a complex, may bond to spectators, and not if one of its ligands is their like. Any other bond to one counts as another species, and so as another step. Whether such a layer would form, or last at a process's temperature, isn't tested here.", "the_layer_alone_in_rev-vdW-DF2": {"copies_by_their_bonds": {"C to 3 Rh": 4}}, "known_errors": ["Against 9 binding energies of H, O and small molecules on Ru, Rh and Ir, derived from measurements, the mean absolute error was 0.33 eV (29% of the mean size) in rev-vdW-DF2, 0.49 (43%) in r²SCAN+rVV10, 0.33 (29%) in optB88-vdW and 0.29 (25%) in RPBE. In rev-vdW-DF2, all of them were too strong. RPBE's error is mostly that of NH₃ and two alkanes, which it binds too weakly or not at all. In rev-vdW-DF2, 7 differences between them of over 0.2 eV (0.61 on average) were 25% off, and 100% had the right sign. So rev-vdW-DF2 missed our pass mark (0.2 eV and 25%, with differences under 50% off and 85% right in sign). Trends between faces are barely tested. No measured case had a halogen, a precursor or a large ligand, or was on Mo or a compound.", "In all 26 whole reactions that were checked against tabulated enthalpies (of metal halides, carbonyls and RuO₄), all four methods put the way from the gaseous precursor to the film too far uphill, by a mean 1.6 to 1.9 eV a molecule (47% to 57% of the mean size). Their spread doesn't show this error, and how it's shared among the steps is unknown.", "That check is of clean faces. Among spectators only two values were checked, water's binding among O on Ru and CO's barrier to burning among O on Rh (with 0.44 of a layer, against the measured 0.5), and the mean absolute error was 0.18 eV (20% of the mean size) in rev-vdW-DF2, 0.33 (37%) in r²SCAN+rVV10, 0.18 (21%) in optB88-vdW and 0.27 (30%) in RPBE. These are too few for a pass.", "A lower arrangement may exist. A fragment that is no step's reactant has seldom had such a start.", "Of 161 random states and tops on covered faces, a search twice as long from another seed found one lower by over 0.1 eV for 29 (18%), by 1.12 eV at most, and only a higher one for 25. It found one for 1 of the 2 that had none.", "In 14 random cases with no spin in the narrower cells, VASP's r²SCAN+rVV10 gave the saddles' heights over their two ends within 0.008 eV of this program's on average (1.0% of their mean size), and 0.04 eV at worst."], "search": "The learned potential PET-MAD relaxed 56 starts, and then 32 changes to the lowest. Some were set aside, as it broke up (1 start). Another learned potential relaxed the lowest again. DFT relaxed 5 of the proposed structures.", "reaction": "Rh(solid) + HCl(g) → RhCl* + 0.5 H2(g)", "its_energy_eV": {"covered": {"rev-vdW-DF2": 0.08, "r²SCAN+rVV10": -0.12, "optB88-vdW": -0.01, "RPBE": 0.61, "range": "0.73 eV, 356% of their mean size (0.20 eV without RPBE)", "signs": "differ"}, "clean": {"rev-vdW-DF2": 0.24, "r²SCAN+rVV10": 0.11, "optB88-vdW": 0.12, "RPBE": 0.54}}, "rise_from_the_clean_face_eV": {"rev-vdW-DF2": -0.15, "r²SCAN+rVV10": -0.23, "optB88-vdW": -0.13, "RPBE": 0.08, "range": "0.31 eV, 210% of their mean size (0.10 eV without RPBE)", "signs": "differ, but only by RPBE's"}, "in_rev-vdW-DF2": {"bonded": "Rh to 3 Rh; Cl to 1 Rh; Rh to a spectator's O", "bonded_on_the_clean_face": "Rh to 3 Rh; Cl to 1 Rh", "bonds_to_the_slab_Å": {"Rh1–Rh(s)": [2.53, 2.66, 2.72], "Cl2–Rh(s)": [2.4]}, "own_bonds_Å": {"Rh1–Cl2": 2.28}, "bader_charge_e": 0.05, "bader_charges_e": {"Rh1": 0.4, "Cl2": -0.34}, "work_function_eV": {"the_layer_alone": 6.57, "with_it": 6.09}, "wavenumbers_cm-1": "66 106 118 173 200 292", "to_the_nearest_spectators_Å": ["Rh1–O(l) 2.12", "Cl2–C(l) 3.92", "Cl2–C(l) 4.14"], "structure_Å": "Rh1 0.00 0.00 2.06; Cl2 -2.18 0.65 2.24; Rh(s) -1.36 -1.03 -0.06; Rh(s) 1.27 -1.02 -0.05; Rh(s) -0.01 1.39 -0.06; Rh(s) -2.72 1.30 -0.01; O(l) 2.08 -0.12 2.46; C(l) -2.72 4.43 1.36; C(l) -5.41 -1.83 1.46"}, "run_times": ["a search for a fragment's layers with the learned potential PET-MAD (104 atoms): 1,546 s on 16 vCPUs (AMD EPYC).", "anneals by molecular dynamics, and relaxations with a learned potential, and not DFT (72 atoms): 79 s on one shared H100.", "relaxations with a learned potential, and not DFT, 2 runs (72 to 74 atoms): 1 to 2 s each on one shared H100.", "rev-vdW-DF2 relaxation of a slab in our DFT code, 10 runs (72 to 74 atoms): 45 to 234 s each on 16 vCPUs (AMD EPYC, Intel Xeon).", "rev-vdW-DF2 single point on a slab in our DFT code, with a search for lower electronic states, 4 runs (72 to 74 atoms): 38 to 326 s each on 16 vCPUs (AMD EPYC, Intel Xeon).", "a search for a fragment's poses with the learned potential PET-MAD (66 atoms): 78 s on 16 vCPUs (AMD EPYC).", "a search for a fragment's poses among spectators with the learned potential PET-MAD (74 atoms): 146 s on 16 vCPUs (AMD EPYC).", "r²SCAN+rVV10 single point on a slab in our DFT code, with a search for lower electronic states, 2 runs (72 to 74 atoms): 156 to 355 s each on 16 vCPUs (AMD EPYC, Intel Xeon).", "optB88-vdW single point on a slab in our DFT code, with a search for lower electronic states, 2 runs (72 to 74 atoms): 73 to 90 s each on 16 vCPUs (AMD EPYC, Intel Xeon).", "RPBE single point on a slab in our DFT code, with a search for lower electronic states, 2 runs (72 to 74 atoms): 51 to 69 s each on 16 vCPUs (Intel Xeon).", "rev-vdW-DF2 force constants of an adsorbate by finite differences in our DFT code (74 atoms): 226 s on 16 vCPUs (AMD EPYC)."]}